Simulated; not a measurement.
{"formula": "Sb2TeS2", "space_group": "R-3m", "property": "lattice thermal conductivity", "of": {"temperature_K": 300}, "method": {"name": "harmonic phonons by finite displacements in r²SCAN+rVV10", "program": "Our DFT code for the forces and phonopy 4.13 for the interpolation, with our own scripts for the force constants and sums", "known_error": "In our tests of r²SCAN, 11 of 136 crystals with a measured structure had an imaginary mode, and in 7 crystals whose lowest mode was at 20i to 73i cm⁻¹, VASP's lay within 9 cm⁻¹ of it."}, "notes": ["Wavevectors q are in the reciprocal axes of the conventional cell.", "The values leave out spin–orbit coupling.", "The remaining notes are on the crystal's structure and ground state.", "Without spin–orbit coupling, a narrow gap in r²SCAN+rVV10 of a compound of Sb, Te, Hg or Tl can be too wide as well as too narrow.", "With spin–orbit coupling a gap in r²SCAN+rVV10 is usually too narrow, so it needn't be nearer the real one than the gap without."], "caution": "The crystal's structure or ground state is in some doubt; see the notes after the results.", "values": {"conductivity_W_per_m_K": null}, "structure": {"cell": {"a": 4.026, "c": 28.829}, "sites": [["Sb", "6c", 0, 0, 0.4063], ["Te", "3a", 0, 0, 0], ["S", "6c", 0, 0, 0.2137]], "relaxed_in": "r²SCAN+rVV10", "starting_structure": "a calculated one from the Alexandria database"}, "ground_state": {"method": "r²SCAN+rVV10", "program": "our DFT code", "energy_above_hull_meV_per_atom": 109, "magnetic_order": "none"}, "notes_on_the_results": {"notes": ["No conductivity was calculated, since the Boltzmann equation needs every phonon to be real.", "There are imaginary modes at 8 of the 8 wavevectors that were calculated. The lowest calculated mode is 64i cm⁻¹ at q = (1/4, 1/4, 0). It has 40% of its kinetic energy on Sb, 31% on S and 29% on Te. S moves furthest. So the crystal would distort at 0 K, unless zero-point motion prevents it. Heat can make such a structure stable, which harmonic phonons can't show. The interpolation between the waves goes down to 82i cm⁻¹, which may be its own error.", "The remaining notes are on the crystal's structure and ground state.", "Another structure of this formula, one built by analogy with a form of Sb₂TeSe₂, in space group R3m, lies 65 meV per atom below the crystal."]}, "run_times": {"this_property": ["Our DFT code, r²SCAN+rVV10 single point, 7 runs (5 atoms, 256 k-points): 8 to 24 s each on 4 vCPUs, summing to 1.9 min.", "Our DFT code, r²SCAN+rVV10 single point, 33 runs: from 6 s (10 atoms, 128 k-points) to 47 s (20 atoms, 64 k-points) on 16 vCPUs, summing to 11 min.", "Our DFT code, r²SCAN DFPT permittivity and Born charges with their ground state (5 atoms, 200 k-points, 675-point k-mesh for the density and further k-points of its own for the field's response): 45 s on 16 vCPUs (AMD EPYC).", "phonopy, phonon spectrum and thermal properties from given force constants (5 atoms): 2 s on 4 vCPUs (AMD EPYC).", "phonopy, phonon density of states from given force constants (5 atoms): 2 s on 4 vCPUs (AMD EPYC).", "Together these used 3.3 vCPU-hours."]}}